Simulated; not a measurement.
{"formula": "MnPaSi2O8", "space_group": "I-4m2", "property": "magnetic ground state among collinear orders", "method": {"name": "r²SCAN+U (U = 1.7 eV on Mn)", "program": "dft", "known_error": "On oxides and halides with a U in our tests, it told rightly whether a magnet has a net moment or is an antiferromagnet in 158 of 184, missed measured ordered moments by 0.3 μB on average, and gave an order to 10 of 11 that really have none."}, "notes": ["The moments are spins alone, and a site's is that within a sphere whose radius is about 0.4 of its atom's shortest bond.", "A label such as O2 counts that element's sites, in the structure's order.", "The values with spin–orbit coupling rest on a further run, with no atom moved and the spins started along c. All the others leave it out.", "The polarisation is averaged over about 0.1 eV.", "Moments that are too large can reverse the polarisation's sign, as they do in iron.", "Few compounds of Pa have been made, so a missing competing phase is likelier than usual."], "caution": "Some of these results are doubtful; see the notes after them.", "values": {"magnetic_order": "ferromagnetic", "kind_of_order_is_decided_in_this_method": false, "net_moment_μB_per_formula_unit": 4.01, "magnetisation_T": 0.34, "site_moments_μB": {"Mn": 3.73, "O2": -0.04}, "spin_polarisation_at_fermi_level_percent": 52, "with_spin_orbit": {"sizes_of_spin_moments_μB": {"Mn": 3.74}, "net_spin_moment_μB_per_formula_unit": 4.02}, "without_it_on_the_same_k_points": {"sizes_of_spin_moments_μB": {"Mn": 3.73}, "net_spin_moment_μB_per_formula_unit": 4.02}, "list_of_orders": [{"order": "parallel spins", "energy_meV_per_magnetic_atom": 0}, {"order": "spins opposed in all of the Mn–Mn pairs at 5.62 Å, none at 6.26 Å and none at 6.61 Å", "energy_meV_per_magnetic_atom": 2.6}, {"order": "spins opposed in 1/4 of the Mn–Mn pairs at 5.62 Å, half at 6.26 Å and 1/4 at 6.61 Å", "energy_meV_per_magnetic_atom": 9.5}, {"order": "spins opposed in half of the Mn–Mn pairs at 5.62 Å, all at 6.26 Å and half at 6.61 Å", "energy_meV_per_magnetic_atom": 16.8}]}, "structure": {"cell": {"a": 6.608, "c": 6.264}, "sites": [["Mn", "2a", 0, 0, 0], ["Pa", "2c", 0, 0.5, 0.25], ["Si", "2b", 0, 0, 0.5], ["Si", "2d", 0, 0.5, 0.75], ["O", "8i", 0.1849, 0, 0.6681], ["O", "8i", 0.3101, 0, 0.0785]], "relaxed_in": "r²SCAN+U (U = 1.7 eV on Mn)", "starting_structure": "a calculated one from the Alexandria database"}, "ground_state": {"method": "r²SCAN+U", "program": "dft", "energy_above_hull_meV_per_atom": 158}, "notes_on_the_results": {"notes": ["By their coarse meshes of k-points, the list's energies can be several meV off.", "The magnetic order is undecided, since the lowest states are too close to rank with confidence. One of them has opposed spins and no net moment, and the values are for another.", "This is the lowest state found from six collinear starts. The list's distances and energies, per Mn, are from rougher runs with fewer k-points, on the structure relaxed from parallel spins. With the full k-points, and relaxed only where that promised a gain, the best other state lies 3.9 meV per Mn higher. The list leaves out further states, from +27 up.", "The Mn ions lie on a symmetry axis and, by a rough count from the net moment, may have their d level partly filled, and no run started from a Jahn–Teller distortion that alternates from ion to ion. So r²SCAN+U could have missed a gap that needs such a distortion, or an order of the orbitals or charges.", "The electrons with a U may settle in several states, and this is the lowest that a search found in this cell.", "The minority spin has a gap of 3.68 eV, with the Fermi level within 0.05 eV of its lower edge.", "The crystal comes out as a metal with its U, which suits insulators: a U favours moments, and an order of charges or orbitals that would open a gap can be missed."]}}